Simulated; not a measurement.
{"formula": "Rb2K2OI2", "space_group": "I4/mmm", "property": "point defect", "of": {"defect": "O on I's site"}, "method": {"name": "r²SCAN+rVV10 supercell at one k-point, searched from several starting structures in PBEsol, corrected for its size, and set against HSE06's band edges", "program": "VASP 6.6.1, with our DFT code for the band edges and the permittivity, and pydefect 0.10.1 for the correction"}, "notes": ["Charges from +1 to −1 were calculated, in a supercell of 56 atoms whose images lie 10.6 Å apart. There, at one mean-value k-point, away from Γ, VASP relaxed twelve defect structures with PBEsol, and then, with r²SCAN+rVV10, the best at each charge that the defect held. A relaxation stops, often at its first step in the second functional, once it is predicted to gain under 4 meV more in the first or 8 meV in the second, and that gain is counted. One that runs out of steps may have up to 50 meV left. The size correction (after Kumagai and Oba) uses a static permittivity of 5.6 to 6.0 by axis.", "Only the nearest neighbours are listed, so longer bonds may be left out.", "The remaining notes are on the crystal's structure and ground state.", "The gap in r²SCAN+rVV10 is typically 20 to 30% too narrow, by our tests."], "caution": "Some of these results are doubtful; see the notes after them.", "structure": {"cell": {"a": 5.289, "c": 17.948}, "sites": [["Rb", "4e", 0, 0, 0.1495], ["K", "4c", 0, 0.5, 0], ["O", "2a", 0, 0, 0], ["I", "4e", 0, 0, 0.3583]], "relaxed_in": "r²SCAN+rVV10", "starting_structure": "a calculated one, made by putting other elements into a structure from the Materials Project or the Crystallography Open Database and relaxing it with the learned potential PET-OMat"}, "values": {"stable_charges": null, "transition_levels": null, "formation_energy_with_fermi_level_at_valence_band_top_eV": null, "formation_energy_with_fermi_level_in_mid_gap_eV": null}, "ground_state": {"method": "r²SCAN+rVV10", "program": "our DFT code", "energy_above_hull_meV_per_atom": 0, "magnetic_order": "none"}, "notes_on_the_results": {"notes": ["The band edges are HSE06's, by our DFT code, 2.4 eV apart. Aligned by the mean electrostatic potential, HSE06's valence-band top lies 0.67 eV below r²SCAN+rVV10's, and its conduction-band bottom 0.19 eV above r²SCAN+rVV10's, whose gap is 1.58 eV with the supercell's settings. These values leave out spin–orbit coupling, which hardly changes the ground state's gap. Unless it is said below, a deep level stays put while those edges move, so its depth changes by that edge's shift.", "The defect's levels aren't settled, since at a charge of +1 a run didn't finish or didn't settle.", "The study goes on without counting those runs of the defect, so none of the numbers below is settled. That leaves no calculated state at a charge of +1, though one there may be stable. It may lie far lower, so any formation energy below may be far too high, and any charge beyond those that were calculated is a guess. As the Fermi level rises through the gap, the defect's charge goes from 0 to −1. (0/−1) lies 1.14 eV above the valence-band top and 1.30 eV below the conduction-band bottom: its hole traps itself on and around one O (one with 4 K and 2 Rb neighbours). That comes from the closed shell's own orbital, counted from the band edge, which avoids the self-interaction that spreads such a carrier. This level moves with that edge, so HSE06's shift is no part of its depth. A missing state could only deepen the acceptor level.", "At a charge of −1, it has 4 K at 2.74 to 2.87 Å and 4 Rb at 2.89 to 3.92 Å, where I had 4 K at 3.67 Å and 5 Rb at 3.74 Å (of which 1 Rb is now 4.54 Å away), and lies 0.9 Å off the site, and 2 Rb atoms have moved 0.8 Å towards the defect's site. At a charge of 0 the defect has the trapped hole. 53% of its orbital is on one O, with 25% on another O and 16% in all on two K, up to 5.2 Å away. The first O's 4 bonds to K, of 2.63 to 2.68 Å, lengthen by between 0.00 and 0.08 Å, and its 2 bonds to Rb, of 2.66 to 2.77 Å, lengthen by 0.12 Å.", "Formation energy, not settled: 0.95 eV with the Fermi level in mid-gap (1.04 eV at the valence-band top and −0.27 eV at the conduction-band bottom), under the conditions of growth that favour the defect most, with chemical potentials, counted from the elements at 0 K, of −1.56 eV for O and −2.58 eV for I, in equilibrium with solid K₂O from the Materials Project, solid Rb₃OI and solid Rb₂K₃IO₆ from OQMD. Under the conditions that favour it least, it costs 1.47 eV more. Where the energy is below zero, the defect would form until it had moved the Fermi level.", "At a charge of 0 the defect can capture an electron from the conduction-band bottom, which frees 1.30 eV. Its luminescence isn't settled, since its levels aren't, so these numbers are only for information. The atoms then move, by 3.9 amu^½ Å in mass-weighted distance, and give 0.52 eV to phonons, so the emission peaks at 0.78 eV. Of that relaxation, 0.28 eV is the correction for the cell's size, mostly for the ions' polarisation beyond it. The motion and its forces are only those within the cell. By the forces that set off that motion, the phonons' mean energy is 20 meV, and so the Huang–Rhys factor is 26. That makes the band 0.24 eV wide at half its height in the cold, and 0.39 eV at 300 K. The two states' parabolas cross 0.30 eV up, which is the classical barrier to capture without light. Any error in HSE06's gap passes into these energies.", "At a charge of +1 at least one starting structure didn't settle, or rearranged the whole cell, and is left out."], "on_the_method": {"known_error": "This sort of defect wasn't checked systematically, but donors' levels deeper than 0.1 eV were 0.4 eV from measured ones on average, and anion vacancies' 0.6 eV; formation energies were 0.5 eV off for Schottky and Frenkel pairs, nearly all in halides, and a like calculation of neutral oxygen vacancies was 0.8 eV off."}}, "run_times": {"this_property": ["Our DFT code, r²SCAN single point, 2 runs (7 atoms): 6 s (147 k-points) and 7 s (36 k-points) on 4 vCPUs.", "Our DFT code, r²SCAN single point with band energies, 3 runs (7 atoms): from 5 s (36 k-points, bands at 4 k-points) to 11 s (72 k-points, bands at 4 k-points) on 4 vCPUs, summing to 27 s.", "Our DFT code, HSE06 single point (7 atoms, 75 k-points): 34 s on 16 vCPUs (Intel Xeon).", "Our DFT code, r²SCAN DFPT Γ-point phonons, permittivity and Born charges with their ground state (7 atoms, 75 k-points, further k-points of its own for the field's response): 29 s on 16 vCPUs (Intel Xeon).", "pydefect, finite-size charge corrections, 16 runs: 2 to 4 s each on 4 vCPUs, summing to 41 s.", "Its runs, timed or not, include those on the perfect crystal, and any on an element, but not those behind its hull of competing phases."]}}